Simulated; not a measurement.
{"formula": "LaIrPtSn2", "space_group": "P4/nmm", "property": "electric field gradients and quadrupole couplings", "method": {"name": "r²SCAN", "program": "dft", "known_error": "These runs use's own PAW data, which differ from the ground state's."}, "notes": ["The gradients are for atoms at rest. Vzz is the tensor's principal value of largest size. A coupling is the size of eQVzz/h, for the isotope's tabulated quadrupole moment Q (Stone, IAEA, INDC(NDS)-0833, 2021). A site's number counts its element's sites in the structure's order.", "Spin–orbit coupling is left out, which can move the gradients at and beside Ir, Pt and Sn. In our tests it moved some heavy elements' by next to nothing, and Bi's in Bi₂Se₃ by over half.", "We haven't compared a gradient at Pt with measurement, so the known error doesn't cover it."], "caution": "Some of these results are doubtful; see the notes after them.", "structure": {"origin_choice": 2, "cell": {"a": 4.617, "c": 10.533}, "sites": [["La", "2c", 0.25, 0.25, 0.2504], ["Ir", "2c", 0.25, 0.25, 0.6273], ["Pt", "2a", 0.75, 0.25, 0], ["Sn", "2b", 0.75, 0.25, 0.5], ["Sn", "2c", 0.25, 0.25, 0.8714]], "relaxed_in": "r²SCAN", "starting_structure": "a calculated one from the Open Quantum Materials Database"}, "values": {"sites": {"La": {"Vzz_1e21_V_per_m2": 5.27, "asymmetry": 0.0, "isotope": "139La", "quadrupole_coupling_size_MHz": 26.3, "highest_NQR_line_MHz": 5.63}, "Ir": {"Vzz_1e21_V_per_m2": -0.94, "asymmetry": 0.0, "Vzz_axis": "along c (towards a neighbouring Sn)", "isotope": "191Ir", "quadrupole_coupling_size_MHz": 18.6, "highest_NQR_line_MHz": 9.32}, "Pt": {"Vzz_1e21_V_per_m2": 5.03, "asymmetry": 0.0}, "Sn1": {"Vzz_1e21_V_per_m2": -6.57, "asymmetry": 0.0}, "Sn2": {"Vzz_1e21_V_per_m2": -6.85, "asymmetry": 0.0}}}, "ground_state": {"method": "r²SCAN", "program": "dft", "energy_above_hull_meV_per_atom": 23, "magnetic_order": "none"}, "notes_on_the_results": {"notes": ["At Ir, a coarser mesh of k-points changes the gradient by 20%.", "By Löwdin's projections in the DFT code, Ir's d orbitals hold 8.24 electrons, and dxy + dx²−y² − (dxz + dyz)/2 − dz² is −0.06, with z along the axis of Vzz. These counts move charge from anions to cations, so they compare only between sites with like neighbours, and to about 0.03 electron. A positive imbalance makes Vzz more positive, but uneven p orbitals, which aren't counted, often outweigh it.", "The gradient at Pt is what is left of large parts that cancel.", "The gradient at Ir is less sure than the known error says.", "At La, Pt, Sn1 and Sn2, a coarser mesh of k-points may change the gradient by up to a quarter, or by 0.04 × 10²¹ V/m² where it is small.", "The remaining notes are on the crystal's structure and ground state.", "The crystal lies 23 meV per atom above another structure of this formula, one from our own calculations in space group P4/nmm too but with its atoms arranged differently."]}, "run_times": {"this_property": ["r²SCAN single point with electric field gradients (10 atoms, 1,800 k-points): 2.0 min on 4 vCPUs (Intel Xeon).", "r²SCAN single point with electric field gradients on a coarser k-mesh as a check (10 atoms, 784 k-points): 63 s on 4 vCPUs (Intel Xeon).", "r²SCAN single point (10 atoms, 384 k-points): 30 s on 4 vCPUs (AMD EPYC).", "Together these used 14 vCPU-minutes."]}}